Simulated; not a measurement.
{"property": "local vibrational modes of a defect", "host": "bulk hexagonal BN", "formula": "BN", "defect": "O on a site of N paired with a vacancy of B", "symbol": "O_N–v_B", "charge": "0", "space_group_of_the_host": "P6_3/mmc", "series": ["Local modes of O on a site of N paired with another defect, in bulk hexagonal BN", "Local modes of O_N–v_B in bulk hexagonal BN, by charge", "Local modes of O_N–v_B(0) across hosts"], "method": "Every value is calculated by DFT, and not measured, in the plane-wave PAW program VASP 6.6.1, and is in the meta-GGA r²SCAN unless it's under another method's name. The cell has 96 sites, on the measured lattice (Wyckoff, Crystal Structures, volume 1, 1963), with one mean-value k-point, a cutoff of 500 eV and the PAW files B_GW, N_GW_new and O_GW_new. Each run began with a rough one in PBEsol. The form and spin that it starts from were the lowest at this charge in HSE06, in a search of many sites, shapes and spins in our DFT code, on an earlier build, in which this charge is stable for some Fermi levels. That leaves out states whose carrier spreads into the host's bands. Such a search misses a lower form in about 4% of cases. r²SCAN relaxed that start, and moved the light atom (O#1) by ±0.02 Å along three axes. The other force constants began as the perfect supercell's in r²SCAN, with guessed springs for new bonds. Those that a local mode needs were then calculated, by further moves along it, until at least 95% of it lay along calculated moves. That analysis is by our own code. To compare methods, the screened hybrid HSE06 and the GGAs PBEsol and RPBE were each set to relax the defect in that cell, and to move one light atom there along its stiffest axis. All keep that one lattice. Each method's own would change its values. There is no dispersion term, spin–orbit coupling, temperature or zero-point expansion of the lattice.", "lab_check": "For modes of heavier atoms, r²SCAN passed a check against 45 measured lines in semiconductors, with none in an oxide. It found no mode for one. Its harmonic values of the rest were 2.0% off on average and 9% at worst, and its changes between defects in one host were 8% off, with the right sign in 269 of the 270 that were over 3%. HSE06 was about 2% off, and PBEsol and RPBE 3 to 4% too low. Over both H and heavier atoms, 45 isotope shifts were 4.6% off. Most of the measured lines were read in abstracts, reviews and tables, and no mode in a gap of the host's bands was among them.", "known_error": "In 95 defects in oxides, nitrides and other crystals with wide gaps, a cell of about twice this size changed local modes by 0.5% on average and 2.6% at most, but for one that relaxed otherwise. A 2×2×2 k-mesh changed those of about 120 defects by 0.2% on average and 3% at most. Harder PAW files at 950 eV changed 115 defects' modes by 0.5% on average and 7% at most. Moving every atom changed three defects' by at most 0.2%. A mode near a band's edge can count as local in one cell and not in another, and one can be missed if it's weakly localised, above all in a gap, or if it lies mostly on a displaced neighbour. Under 1,000 cm⁻¹ HSE06's values, which come from its forces, are now and then rough. ", "definitions": "A local mode here lies outside the perfect crystal's phonon bands (over 1% above their top, or in a gap and 2.5% clear of them), and has at least 30% of its kinetic energy on the light atoms and their neighbours. The defect's other atoms may have modes of their own, which are given apart, and only where they were calculated and lie over 2% above the bands. The point group is that of the atoms within about 3 Å of the defect, to 0.05 Å. Modes that it makes degenerate are given as one, at their mean, since the cell's shape and its k-points can split them, and can lower the point group too. Wavenumbers are harmonic unless they're called anharmonic, and are for each element's commonest isotope. Whether a mode shows in infrared absorption or Raman scattering isn't calculated. A light atom's force constants and own wavenumbers are with every other atom held, along its three principal axes, and aren't lines of a spectrum. Its quartiles are those of the wavenumbers among which its kinetic energy along that axis is shared once all atoms move. Inside the host's bands these are rough, since they rest mostly on the perfect crystal's force constants, and are no sharp lines. A small v is a vacancy.", "structure_in_r²SCAN": {"shape": "One O lies on a 3-fold site of N, with 2 B at 1.39 Å. A 3-fold site of B is empty, 1.55 Å from the O.", "point_group": "C2v", "atoms_Å": {"O#1": "0.000 0.000 0.000", "B#2": "-0.047 -1.387 0.003", "B#3": "1.179 0.732 0.003", "N#4": "-2.737 -0.038 0.002", "N#5": "-1.337 2.380 0.005"}, "largest_force_left_eV/Å": 0.008}, "electrons_in_r²SCAN": {"net_spin_μB": 2, "moments_in_the_atoms'_spheres_μB": {"O#1": 0.05, "N#4": 0.66, "N#5": 0.66}, "least_gap_within_one_spin_at_the_k_point_eV": 1.34, "energies_of_other_net_spins_above_it_unrelaxed_eV": {"0 μB, with every electron paired (opposed spins weren't tried, and may lie lower)": 0.79, "4 μB": 5.14}}, "top_of_the_host's_phonon_bands_in_r²SCAN": "1541 cm⁻¹, from the force constants of a perfect cell of 168 sites. Those lack the long-range field of the longest longitudinal optical waves, which may lie higher, or in a gap. Without that field a gap among the optical bands can also close, and a mode in it then isn't listed.", "local_modes": "In r²SCAN none was found about O#1, whose motion is shared among the host's own modes, or only weakly localised.", "light_atoms_in_r²SCAN": [{"atom": "O#1", "neighbours_Å": {"B#2": 1.388, "B#3": 1.388}, "angle_between_them_°": 124, "principal_axes": [{"axis": "-0.50 -0.87 0.00", "force_constant_eV/Å²": 51.0, "own_wavenumber_cm⁻¹": 931, "quartiles_cm⁻¹": [530, 970, 1220]}, {"axis": "-0.87 0.50 0.00", "force_constant_eV/Å²": 26.4, "own_wavenumber_cm⁻¹": 670, "quartiles_cm⁻¹": [380, 570, 770]}, {"axis": "0.00 0.00 1.00", "force_constant_eV/Å²": 5.15, "own_wavenumber_cm⁻¹": 296, "quartiles_cm⁻¹": [120, 170, 270]}]}], "own_wavenumber_of_O#1_along_its_stiffest_axis": {"by_method_cm⁻¹": {"r²SCAN": 931, "HSE06": 947, "PBEsol": 922, "RPBE": 919}, "methods'_range_as_%_of_their_mean": 3.0}, "bonds_by_method_Å": {"mean from O#1 to B#2 and B#3": {"r²SCAN": 1.388, "HSE06": 1.384, "PBEsol": 1.391, "RPBE": 1.394}}, "host_crystal": {"primitive_cell_Å": ["2.5040 0.0000 0.0000", "-1.2520 2.1685 0.0000", "0.0000 0.0000 6.6610"], "supercell_matrices": {"96 sites": [[3, 0, 1], [-3, 0, 1], [-2, -4, -1]]}}, "run_times": ["r²SCAN relaxation, force constants and local modes, in VASP, in the small cell (95 atoms): 1,949 s on 16 vCPUs (AMD EPYC).", "HSE06 relaxation and displacements, in VASP, in the small cell (95 atoms): 944 s on 32 vCPUs (Intel Xeon).", "PBEsol relaxation and displacements, in VASP, in the small cell (95 atoms): 453 s on 16 vCPUs (AMD EPYC).", "RPBE relaxation and displacements, in VASP, in the small cell (95 atoms): 376 s on 16 vCPUs (AMD EPYC).", "r²SCAN single point at another spin, in VASP, in the small cell, 2 runs (95 atoms): 74 to 140 s each on 16 vCPUs (AMD EPYC, Intel Xeon)."]}